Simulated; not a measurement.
{"formula": "Tl2InVF6", "space_group": "P-1", "property": "electric field gradients and quadrupole couplings", "method": {"name": "r²SCAN+U (U = 1 eV on V)", "program": "dft", "known_error": "In our tests on 74 crystals, none a known magnet or with a U, 83 quadrupole couplings lay typically 10% from the measured ones, but small ones can be far off, and in four salts with nearly degenerate d orbitals Fe's Mössbauer splittings were mostly 1.6 to 3 times too large."}, "notes": ["The gradients are for atoms at rest. Vzz is the tensor's principal value of largest size. A coupling is the size of eQVzz/h, for the isotope's tabulated quadrupole moment Q (Stone, IAEA, INDC(NDS)-0833, 2021). A site's number counts its element's sites in the structure's order.", "Spin–orbit coupling is left out, which can move the gradients at and beside Tl and In. In our tests it moved some heavy elements' by next to nothing, and Bi's in Bi₂Se₃ by over half.", "We haven't compared a gradient at Tl with measurement, so the known error doesn't cover it.", "The gradients are those of the magnetic state, whose order, uneven filling of the orbitals or slight distortion can give a site a gradient or an asymmetry that the structure's symmetry forbids. Where it makes a site's atoms differ, the largest is given. An NQR line leaves out the hyperfine field of that order, which would split it.", "The remaining notes are on the crystal's structure and ground state.", "In our tests on five chlorides and bromides, the gap in r²SCAN with a U was up to 1.5 eV too narrow. We have tested no fluoride, whose gap may be several eV too narrow.", "r²SCAN+U can choose the wrong magnetic order, or give one to a crystal that really has none."], "caution": "The crystal's structure or ground state is in some doubt; see the notes after the results.", "values": {"sites": {"Tl": {"Vzz_1e21_V_per_m2": -3.79, "asymmetry": 0.46}, "In": {"Vzz_1e21_V_per_m2": -2.65, "asymmetry": 0.34, "Vzz_axis": "at 33° to its shortest bond (to F)", "isotope": "115In", "quadrupole_coupling_size_MHz": 49.5, "highest_NQR_line_MHz": 8.16}, "V": {"Vzz_1e21_V_per_m2": -9.22, "asymmetry": 0.13, "isotope": "51V", "quadrupole_coupling_size_MHz": 11.6, "highest_NQR_line_MHz": 2.48}, "F1": {"Vzz_1e21_V_per_m2": 4.96, "asymmetry": 0.21}, "F2": {"Vzz_1e21_V_per_m2": 5.12, "asymmetry": 0.43}, "F3": {"Vzz_1e21_V_per_m2": 5.65, "asymmetry": 0.51}}}, "structure": {"cell": {"a": 6.025, "b": 6.056, "c": 6.508, "alpha": 64.27, "beta": 63.91, "gamma": 60.8}, "sites": [["Tl", "2i", 0.2483, 0.249, 0.269], ["In", "1a", 0, 0, 0], ["V", "1h", 0.5, 0.5, 0.5], ["F", "2i", 0.2284, 0.3325, 0.6502], ["F", "2i", 0.2487, 0.7911, 0.6341], ["F", "2i", 0.3722, 0.6815, 0.2247]], "relaxed_in": "r²SCAN+U (U = 1 eV on V)", "starting_structure": "a calculated one from the Alexandria database"}, "ground_state": {"method": "r²SCAN+U", "program": "dft", "energy_above_hull_meV_per_atom": 46, "magnetic_order": "ferromagnetic", "kind_of_order_is_decided_in_this_method": false}, "notes_on_the_results": {"notes": ["By Löwdin's projections, In's p orbital along the axis of Vzz holds 0.23 electrons, and the two across it 0.21 each on average. These counts move charge from anions to cations, so they compare only between sites with like neighbours, and to about 0.03 electron. In our tests an imbalance of under 0.2 electron followed the gradient poorly.", "The remaining notes are on the crystal's structure and ground state.", "The magnetic order is undecided, since the lowest states are too close to rank with confidence.", "The gap depends on the order: in r²SCAN+U and on the same k-points, another state, with opposed spins and no net moment, has a gap that is 0.06 eV wider.", "The electrons with a U may settle in several states, and this is the lowest that a search found in this cell."]}, "run_times": {"this_property": ["r²SCAN+U single point with electric field gradients (10 atoms, 6×6×6 k-mesh, spin-polarised): 45 s on 16 vCPUs (Intel Xeon).", "r²SCAN+U single point (10 atoms, 6×6×6 k-mesh, spin-polarised): 51 s on 16 vCPUs (Intel Xeon).", "Together these used 26 vCPU-minutes."]}}